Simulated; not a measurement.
{"formula": "CeYbS3", "space_group": "Cmcm", "property": "magnetic ground state among collinear orders", "method": {"name": "r²SCAN", "program": "dft", "known_error": "On compounds of Ce, Yb and the actinides in our tests, it told rightly whether a magnet has a net moment or is an antiferromagnet in 29 of 41, and gave moments to 30 of 43 that have no magnetic order."}, "notes": ["The moments are spins alone, and a site's is that within a sphere whose radius is about 0.4 of its atom's shortest bond.", "r²SCAN leaves the 4f electron of trivalent Ce at the Fermi level, which can make an insulator a metal. A partly filled 4f shell has several states in r²SCAN, and a calculation can end in one that is up to 0.1 eV per atom above the lowest. r²SCAN binds trivalent Yb too weakly, by about 0.6 eV for each Yb atom beyond its usual error, and divalent YbCl₂ by 0.4, in our tests against measurement. It also puts Yb's filled 4f levels too high, which narrows the gap of a compound of divalent Yb or closes it.", "r²SCAN can give a metal moments that are too large, or that the real one lacks, and can choose the wrong order.", "The moment on Ce is the spin alone, without the orbital moment, which opposes the spin and is usually larger."], "caution": "Some of these results are doubtful; see the notes after them.", "structure": {"cell": {"a": 3.898, "b": 12.758, "c": 9.374}, "sites": [["Ce", "4c", 0, 0.2516, 0.25], ["Yb", "4a", 0, 0, 0], ["S", "4c", 0, 0.9049, 0.25], ["S", "8f", 0, 0.3565, 0.566]], "relaxed_in": "r²SCAN", "starting_structure": "a calculated one from the Materials Project"}, "values": {"magnetic_order": "antiferromagnetic", "kind_of_order_is_decided_in_this_method": true, "net_moment_μB_per_formula_unit": 0.0, "site_moments_μB": {"Ce": [0.7, -0.7], "Yb": [0.6, -0.6]}, "list_of_orders": [{"order": "the ground state's order (spins opposed in all of the Ce–Ce pairs at 3.90 Å, all of the Ce–Yb pairs at 3.97 Å and none at 5.56 Å)", "energy_meV_per_magnetic_atom": -23}, {"order": "Ce opposed to Yb (spins opposed in none of the Ce–Ce pairs at 3.90 Å, all of the Ce–Yb pairs at 3.97 Å and all at 5.56 Å) with another filling of the orbitals", "energy_meV_per_magnetic_atom": -21}, {"order": "spins opposed in all of the Ce–Ce pairs at 3.90 Å, half of the Ce–Yb pairs at 3.97 Å and half at 5.56 Å", "energy_meV_per_magnetic_atom": -17.8}, {"order": "Ce opposed to Yb (spins opposed in none of the Ce–Ce pairs at 3.90 Å, all of the Ce–Yb pairs at 3.97 Å and all at 5.56 Å)", "energy_meV_per_magnetic_atom": 0}]}, "ground_state": {"method": "r²SCAN", "program": "dft", "energy_above_hull_meV_per_atom": 0}, "notes_on_the_results": {"notes": ["By their coarse meshes of k-points, the list's energies can be several meV off.", "Spins are opposed in all of the Ce–Ce pairs at 3.90 Å and in all of the Yb–Yb pairs at 3.90 Å. The spins form alternating (110) layers, 0.9 to 1.9 Å apart. The pairs that S bridges at over 140° are Ce–S–Yb at 5.57 Å (156°), all parallel.", "This is the lowest state found from 12 collinear starts. The list's distances and energies, per Ce or Yb atom, are from rougher runs with fewer k-points, on the structure relaxed from parallel spins. With the two compared states relaxed and with the full k-points, this state lies 24 meV per Ce or Yb atom below the state that parallel spins led to. Some spins of a parallel start turned over by themselves, so there is no relaxed parallel state to compare with. The list leaves out the state without moments, which lies at +92.", "Its bands and formation energy have no values with spin–orbit coupling, since the further runs for that didn't find the crystal's magnetic state again.", "The sizes of their spin moments in μB with the coupling, and in brackets without it, are: Ce 0.69 (0.70), Yb 0.50 (0.60).", "With an open 4f shell on Yb, the crystal may really have a gap: in our tests r²SCAN left none in NaYbS₂, to which HSE06 gave 2.2 eV."]}}